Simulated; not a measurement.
{"title": "HCl breaking the Ge–Ge back bond of (*Ge)(*Si)(*SiH)GeH, on Si₀.₅Ge₀.₅(100)-(2×1), with one H on each dimer atom, at site 5", "sort": "cleavage of a back bond", "process": "chemical etching, by neutral molecules or atoms in a vacuum, with no ions, light or solvent", "equation": "(*Ge)(*Si)(*SiH)GeH + HCl(g) → (*Si)(*SiH)GeHCl + *GeH", "notation": "A star marks an atom that is bound to the rest of the solid, a dot a dangling bond, and (g) one molecule or atom in the gas.", "surface": "Si₀.₅Ge₀.₅(100)-(2×1), with one H on each dimer atom.", "molecules": ["HCl, hydrogen chloride"], "series": [{"series": "A molecule breaks one of a surface atom's bonds (the proton's relay: none; the surface: Si₀.₅Ge₀.₅(100)-(2×1), with one H on each dimer atom; the site: 5; the bond: to *Ge (a back bond); the atom's end groups: H; the atom's bonds to the solid: 3)", "what_changes": "the etchant", "here": "HCl"}, {"series": "A molecule breaks one of a surface atom's bonds (the etchant: HCl; the proton's relay: none; the surface: Si₀.₅Ge₀.₅(100)-(2×1), with one H on each dimer atom; the site: 5; the atom's end groups: H; the atom's bonds to the solid: 3; the kind of bond: one to the solid)", "what_changes": "the bond", "here": "to *Ge (a back bond)"}, {"series": "A molecule breaks one of a surface atom's bonds (the etchant: HCl; the proton's relay: none; the atom's end groups: H; the atom's bonds to the solid: 3; the kind of bond: one to the solid)", "what_changes": "the surface and its site, and where an atom has unlike bonds the one that breaks", "here": "Si₀.₅Ge₀.₅(100)-(2×1), with one H on each dimer atom; site 5; (*Ge)(*Si)(*SiH)GeH; bond to *Ge (a back bond)"}], "method": {"slab": "The slab was cut from the bulk crystal, with 7 atomic layers and an H-capped back. The lowest 2 layers and their H are held. For this record DFT relaxed all but the 32 held atoms of the slab's 80 (Ge₂₈Si₂₈H₂₄), in a periodic cell of 11.07 by 11.07 Å at 90° (1.22 nm²) that is 25 Å high. The cell's sides and the held atoms' places were set beforehand, with our DFT code, another plane-wave PAW code.", "dft": "Plane-wave PAW DFT in VASP 6.6.1, with a cutoff of 500 eV, a 2×2 mesh of k-points shifted from Γ by 0.5 and 0.5 of a step, Gaussian smearing of 0.01 eV and a dipole correction. Each gas is one molecule in a box, at the same cutoff. The PAW datasets are VASP's Cl_h, Ge_GW, Ge_d, H_GW and Si, whose projectors are applied in real space on slabs. Of an element's two, the one with the d shell as valence is for its atoms in the bonds that the search named, those that leave, those bound to N, O or F before the step, and a gas's. Structures were converged on r²SCAN+rVV10's own forces, to 0.03 eV/Å unless a doubt says otherwise, by our optimiser, in which a learned potential only chooses the next point. A few later relaxations took BFGS steps instead. Each energy is then a single point from a fresh start, with its total moment held at a whole number. Where a closed shell on a slab had orbitals that polarise easily, or a narrow gap, a start with opposed moments was tried too, and a triplet if that won, if the gap was narrow or, in r²SCAN+rVV10, if one atom had filled and empty levels close together. A molecule with a small gap was tried at other total moments. Other methods began from r²SCAN+rVV10's moments, and on a slab kept an open shell's total. The lowest state is given, and that search can miss a lower one. The values in HSE06-D3(BJ), rev-vdW-DF2 and RPBE are such single points on r²SCAN+rVV10's structures, and not those methods' own minima or saddles. RPBE has no dispersion term, so can put a state that dispersion binds, as it does a large adsorbed molecule, far too high. Short launches in RPBE start each run, seed its spins, and print the charges of r²SCAN+rVV10's orbitals, which they then hold still. Their energies and forces, of which VASP can warn, aren't used. HSE06's exact exchange is on VASP's coarser grid (PRECFOCK = Fast), which by an estimate puts about 1% of such cases off by 0.02 to 0.05 eV, or over 10% of a small value.", "search": "Paths were searched with the potential PET-MAD (PET-MAD-S 1.6, learned from r²SCAN without spin), with D3(BJ) added. From 1 choice of reacting atoms it relaxed 240 poses with the bonds half made, tried to climb from 1 of them to saddles, and drove the bonds from 78 other starts, and found 0 paths. 2 of the lowest paths were then tried in DFT. A path, or another reaction altogether, may exist. Beside those counts, a second search from 21 new starts, with another learned potential, offered DFT two further paths.", "zero_point_terms": "They are harmonic, from the vibrations of 12 atoms at and around the reacting bonds, with all the others held. DFT's are from central differences of 0.03 Å, which soften the turning of an X–H, so that a free H₂'s or HF's reads up to about 200i cm⁻¹. "}, "known_errors": ["Where 17 saddles from the same search were set against experiments, mostly for small molecules on silicon and metals, r²SCAN+rVV10's energy from the gas was off by 0.38 eV on average (70% of their mean size), and too low in 16. Against seven measured activation energies of eliminations from silanes, halodisilanes and germanes in the gas, r²SCAN+rVV10 with zero-point terms was off by 0.18 eV on average (8%), and missed our mark on the changes between like reactions (0.28 eV off, or about 100% of their mean size). On those molecules ωB97M-V (7%) and CCSD(T) (5%) met our marks. The highest step of one atom's removal didn't predict the measured activation energies of eight whole etches of Si and SiO₂, and missed our mark. Three of those, all by halogens or their atoms, had a stage for which no path to a stable product was found, and the other five were off by 0.8 eV on average (about 80%). These checks, and any counts of repeated searches, are from calculations in our DFT code, another code. The quickest 26 of 28 steps that were searched afresh in both codes had the same sort of outcome, though in one a search found only a part of the path. Their r²SCAN+rVV10 barriers and other energies differed by a mean 0.018 eV (under 2%), and by at most 0.05 eV but for two reaction energies (0.13 and 0.28 eV), whose searches probably found different products. The other 2 weren't compared.", "In a random 44 steps with a whole barrier, a harder search from another seed moved that by a mean 0.04 eV (3%), and lowered no highest saddle by over 0.05 eV, but in two it found only a barrier 0.3 or 0.5 eV (5 or 48%) higher. Of eight with a partial or stray path, it lowered one by 1.05 eV (75% of those barriers' mean). Of 11 with no barrier, it gave a saddle in one. ", "Energies are electronic ones, extrapolated to no smearing, with no zero-point, thermal or entropy terms and no spin–orbit coupling. They hold for this slab and coverage, and the slab's size wasn't varied for this case."], "doubts": ["The alloy is one random arrangement, with each layer half Ge and every dimer Si–Ge, whereas Ge gathers at a real face."], "reacting_bonds": {"mechanism_searched": "The reacting Ge atom gains Cl, and the Ge atom from which it parts gains H.", "where_the_product's_search_began": "directly", "bonds_to_form": ["Ge54–Cl81", "Ge46–H82"], "bonds_to_break": ["Cl81–H82", "Ge54–Ge46"]}, "outcome": "No path for this step was found, so the barrier is unknown. The search ended thus: “A fragment took another site first.” The product is the lowest that a separate search with the potential found, relaxed by DFT. That was the first search's, and a lower one was then found.", "values": [{"quantity": "barrier", "definition": "No path was found.", "eV": null}, {"quantity": "adsorption energy", "definition": "The energy of the adsorbed complex less that of the reactants apart. It's negative where the gas binds, before it reacts. Only places near the reacting sites were searched.", "eV": {"r²SCAN+rVV10": -0.2, "HSE06-D3(BJ)": -0.25, "rev-vdW-DF2": -0.21, "RPBE": 0.13}, "agreement": "The slab's 3 methods with dispersion agree on the sign, and span 0.05 eV, or 25% of r²SCAN+rVV10's value. RPBE, without dispersion, has the opposite sign to r²SCAN+rVV10.", "zero_point_term_to_add_eV": {"r²SCAN+rVV10": 0.03}}, {"quantity": "reaction energy", "definition": "The energy of the surface after the step less that of the reactants apart. It's negative where the step releases energy.", "eV": {"r²SCAN+rVV10": 0.25, "HSE06-D3(BJ)": 0.27, "rev-vdW-DF2": 0.26, "RPBE": 0.67}, "agreement": "The slab's 3 methods with dispersion agree on the sign, and span 0.02 eV, or 8% of r²SCAN+rVV10's value. RPBE, without dispersion, has the same sign as r²SCAN+rVV10.", "zero_point_term_to_add_eV": {"r²SCAN+rVV10": 0.05}}, {"quantity": "reaction energy to the lowest product found", "definition": "The same equation's energy, to the lowest product found, which was built from another form of it by exchanging the places of unlike groups on one or two atoms, and relaxed by DFT. No path to that product was calculated. This case's series take this value. Its route or site: directly. In it Ge46 is bonded to H82, Si53, Ge38 and Ge33; Ge54 is bonded to H78, Cl81, Si55 and Si43; Cl81 is bonded to Ge54; H82 is bonded to Ge46.", "eV": {"r²SCAN+rVV10": 0.19, "HSE06-D3(BJ)": 0.22, "rev-vdW-DF2": 0.2, "RPBE": 0.63}, "agreement": "The slab's 3 methods with dispersion agree on the sign, and span 0.03 eV, or 16% of r²SCAN+rVV10's value. RPBE, without dispersion, has the same sign as r²SCAN+rVV10."}], "states": {"about": "All of these are r²SCAN+rVV10's, unless a key names another method. An atom's number is its place in the cell, and a bonded neighbour is any atom within about 1.3 times the sum of the covalent radii, which at a saddle can be a mere contact. Energies count from the surface before the step, with any arriving gas far away. Stiff vibrations are the harmonic ones above 1300 cm⁻¹, of the atoms around the reacting bonds alone. A slab's gap and edges are those of the whole thin slab at its k-points, surface states and underside included, so they aren't the material's own. Those points omit Γ, so they can overstate even the slab's gap, and serve only to compare states. Where a molecule has no bound empty level, its LUMO is a state of its box. The dipole is the whole cell's, and is positive where its positive end is on top. Bader's charges are left out where their basins were doubtful, and on a slab with covalent bonds between like atoms, where their signs can mislead. Hirshfeld's are on another scale, and are usually several times smaller. ", "in_order": [{"state": "the surface before the step", "is": "a minimum", "lengths_Å": {"Ge54–Ge46": 2.44}, "stiff_vibrations_per_cm": [2058, 2155, 2160], "bonded_neighbours_Å": {"Ge46": "Si53 2.38, Ge38 2.44, Ge54 2.44, Ge33 2.46", "Ge54": "H78 1.54, Si43 2.40, Si55 2.46, Ge46 2.44"}, "hirshfeld_charges_e": {"Ge46": -0.01, "Ge54": 0.06}, "gap_eV": {"r²SCAN+rVV10": 1.68, "HSE06-D3(BJ)": 2.07}, "band_edges_from_the_vacuum_eV": {"r²SCAN+rVV10": {"highest_filled": -5.06, "lowest_empty": -3.38}, "HSE06-D3(BJ)": {"highest_filled": -5.26, "lowest_empty": -3.19}}, "dipole_e_Å": 0.01}, {"state": "the arriving gas", "is": "a molecule of HCl", "lengths_Å": {"Cl81–H82": 1.28}, "stiff_vibrations_per_cm": [2979], "bonded_neighbours_Å": {"Cl81": "H82 1.28", "H82": "Cl81 1.28"}, "hirshfeld_charges_e": {"Cl81": -0.11, "H82": 0.11}, "homo_lumo_gap_eV": {"r²SCAN+rVV10": 7.79, "HSE06-D3(BJ)": 8.3}}, {"state": "the adsorbed complex", "is": "a minimum off the path, the lowest that was found with the gas whole, which may lie at another site", "energy_eV": -0.2, "lengths_Å": {"Cl81–H82": 1.29, "H82–H78": 1.86, "H82–Ge54": 2.9}, "stiff_vibrations_per_cm": [1973, 2157, 2181, 2783], "bonded_neighbours_Å": {"Ge54": "H78 1.55, Si43 2.40, Si55 2.46, Ge46 2.44", "H78": "Ge54 1.55", "Cl81": "H82 1.29", "H82": "Cl81 1.29"}, "hirshfeld_charges_e": {"Ge54": 0.06, "H78": -0.06, "Cl81": -0.06, "H82": 0.08}, "gap_eV": {"r²SCAN+rVV10": 1.68, "HSE06-D3(BJ)": 2.07}, "dipole_e_Å": -0.07}, {"state": "the surface after the step", "is": "a minimum", "energy_eV": 0.25, "lengths_Å": {"Ge54–Cl81": 2.19, "Ge46–H82": 1.53, "Cl81–H82": 2.65, "Ge54–Ge46": 3.71}, "stiff_vibrations_per_cm": [2027, 2116, 2152, 2184], "bonded_neighbours_Å": {"Ge46": "H82 1.53, Si53 2.37, Ge33 2.41, Ge38 2.42", "Ge54": "H78 1.55, Cl81 2.19, Si55 2.43, Si43 2.48", "Cl81": "Ge54 2.19", "H82": "Ge46 1.53"}, "hirshfeld_charges_e": {"Ge46": 0.03, "Ge54": 0.17, "Cl81": -0.15, "H82": -0.08}, "gap_eV": {"r²SCAN+rVV10": 1.77, "HSE06-D3(BJ)": 2.17}, "band_edges_from_the_vacuum_eV": {"r²SCAN+rVV10": {"highest_filled": -5.39, "lowest_empty": -3.62}, "HSE06-D3(BJ)": {"highest_filled": -5.6, "lowest_empty": -3.43}}, "dipole_e_Å": -0.21}]}, "structures": {"about": "Positions in Å of the reacting groups and the atoms that hold them, with the vacuum along +z. The minima and saddles are r²SCAN+rVV10's. The slab is periodic in its plane, so two bonded atoms may be printed a cell apart.", "the surface before the step": "Ge33 2.73 5.49 12.62; Ge38 -0.01 8.32 12.37; Si43 4.08 9.78 13.85; Ge46 1.29 6.98 13.94; Si53 -0.54 6.05 15.15; Ge54 2.27 8.88 15.13; Si55 0.51 10.59 15.08; H78 2.67 8.54 16.58", "the surface after the step": "Ge33 2.73 5.41 12.52; Ge38 0.02 8.34 12.37; Si43 4.07 9.84 13.99; Ge46 1.28 6.85 13.80; Si53 -0.50 6.04 15.15; Ge54 2.43 9.73 15.84; Si55 0.36 10.81 15.16; H78 3.00 10.72 16.88; Cl81 2.21 7.99 17.15; H82 2.32 7.71 14.52"}, "run_times": ["search for the step's paths with the learned potential PET-MAD and D3(BJ), 2 runs (82 atoms): 3,325 to 3,759 s each on 16 vCPUs (AMD EPYC).", "starts for a second search with the learned potential PET-MAD and D3(BJ), 2 runs (82 atoms): 199 to 233 s each on 8 vCPUs (AMD EPYC).", "searches for saddles and their ends with a learned potential, and not DFT, 2 runs (82 atoms): 29 to 54 s each on one shared H100.", "single points on a second search's paths with the learned potential PET-MAD and D3(BJ), 2 runs (82 atoms): 37 to 40 s each on 4 vCPUs (AMD EPYC).", "r²SCAN+rVV10 relaxation in VASP, with the learned potential PET-MAD choosing the steps, 6 runs (80 to 82 atoms): 252 to 767 s each on 32 vCPUs (AMD EPYC, Intel Xeon).", "r²SCAN+rVV10 single point in VASP, after a rough start in RPBE, 7 runs (80 to 82 atoms): 204 to 498 s each on 32 vCPUs (AMD EPYC, Intel Xeon).", "r²SCAN+rVV10 relaxation of a molecule in VASP, with the learned potential PET-MAD choosing the steps (2 atoms): 57 s on 8 vCPUs (AMD EPYC).", "r²SCAN+rVV10 single point of a molecule in VASP, after a rough start in RPBE (2 atoms): 91 s on 8 vCPUs (AMD EPYC).", "r²SCAN+rVV10 search for saddles and their ends in VASP, with the learned potential PET-MAD choosing the steps, 2 runs (82 atoms): 12,785 to 32,023 s each on 32 vCPUs (AMD EPYC, Intel Xeon).", "search for the lowest product with the learned potential PET-MAD and D3(BJ) (82 atoms): 149 s on 16 vCPUs (Intel Xeon).", "r²SCAN+rVV10 relaxation in VASP, by BFGS steps (82 atoms): 1,315 s on 32 vCPUs (AMD EPYC).", "rev-vdW-DF2 single point in VASP, after a rough start in RPBE, 5 runs (80 to 82 atoms): 273 to 506 s each on 16 vCPUs (AMD EPYC, Intel Xeon).", "RPBE single point in VASP, after a rough start in RPBE, 5 runs (80 to 82 atoms): 121 to 234 s each on 16 vCPUs (AMD EPYC, Intel Xeon).", "HSE06-D3(BJ) single point in VASP, after a rough start in RPBE, 5 runs (80 to 82 atoms): 887 to 1,569 s each on 32 vCPUs (AMD EPYC, Intel Xeon).", "rev-vdW-DF2 single point of a molecule in VASP, after a rough start in RPBE (2 atoms): 48 s on 8 vCPUs (AMD EPYC).", "RPBE single point of a molecule in VASP, after a rough start in RPBE (2 atoms): 26 s on 8 vCPUs (AMD EPYC).", "HSE06-D3(BJ) single point of a molecule in VASP, after a rough start in RPBE (2 atoms): 37 s on 8 vCPUs (AMD EPYC).", "r²SCAN+rVV10 force constants by finite differences in VASP, 4 runs (80 to 82 atoms): 5,379 to 5,955 s each on 32 vCPUs (AMD EPYC).", "r²SCAN+rVV10 force constants by finite differences in VASP (2 atoms): 359 s on 8 vCPUs (AMD EPYC)."]}